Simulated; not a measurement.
{"formula": "Ag3TeSe3Cl", "space_group": "R3m", "property": "band gap", "method": {"name": "HSE06, without phonons or spin–orbit coupling, but for the values that name the coupling", "program": "dft", "known_error": "In our tests on 80 compounds of Cu or Ag, HSE06 missed the measured gap by 0.35 eV on average, and was usually too narrow."}, "notes": ["HSE06's band edges were sought on its k-mesh, at points where the ground state's bands lie at or near their edges, and where its own levels pointed to a narrower gap. So a place that symmetry doesn't fix is usually taken from those bands, and is only rough.", "The change that spin–orbit coupling makes to the gap is from HSE06 made self-consistent with it.", "Coordinates of k are in the reciprocal axes of the conventional cell."], "structure": {"cell": {"a": 8.051, "c": 11.714}, "sites": [["Ag", "9b", 0.1419, 0.8581, 0], ["Te", "3a", 0, 0, 0.6672], ["Se", "9b", 0.1572, 0.8428, 0.7752], ["Cl", "3a", 0, 0, 0.3222]], "relaxed_in": "r²SCAN+rVV10", "starting_structure": "a calculated one, made by putting other elements into a structure from the Materials Project or the Crystallography Open Database and relaxing it with the learned potential PET-OMat"}, "values": {"band_gap_eV": 1.85, "gap_type": "indirect", "valence_top_at": "zone-boundary point k = (0, 0, 1.5)", "conduction_bottom_at": "near k = (0, 0, 0.82)", "least_direct_gap_eV": 2.04, "least_direct_gap_at": "zone-boundary point k = (0, 0, 1.5)", "band_gap_with_spin_orbit_eV": 1.8, "least_direct_gap_with_spin_orbit_eV": 1.99}, "ground_state": {"method": "r²SCAN+rVV10", "program": "dft", "energy_above_hull_meV_per_atom": 32, "band_gap_eV": 1.19, "band_gap_with_spin_orbit_eV": 1.15, "magnetic_order": "none"}, "run_times": {"this_property": ["HSE06 single point with band energies, 2 runs (8 atoms): 24 s (3×3×3 k-mesh, bands at 2 k-points) and 28 s (80 k-points, bands at 4 k-points) on 16 vCPUs.", "HSE06+SOC single point with band energies (8 atoms, 3×3×3 k-mesh, bands at 2 k-points): 1.7 min on 16 vCPUs (AMD EPYC).", "Together these used 41 vCPU-minutes."]}}